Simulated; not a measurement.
{"formula": "Ba2CaGa2As4", "space_group": "C2/m", "property": "effective masses", "method": {"name": "r²SCAN+rVV10 without spin–orbit coupling or phonons, as the bare bands' conductivity masses, averaged over each edge's carriers at 300 K", "program": "The DFT code and BoltzTraP2 26.3.1"}, "notes": ["A carrier's mass is the harmonic mean over directions.", "The distance to the next band is the least at one k-point, among the states within 0.1 eV of the edge.", "Coordinates of k are in the reciprocal axes of the conventional cell."], "caution": "Some of these results are doubtful; see the notes after them.", "values": {"electron_mass_mₑ": 0.26, "electron_masses_by_direction_mₑ": {"along b": 0.11, "at 28° from the normal to the ab plane": 0.57, "at 6° from [10−1]": 2.1}, "electron_density_of_states_mass_mₑ": 0.5, "effective_density_of_conduction_states_at_300_K_per_cm3": 8.9e+18, "conduction_bottom_at": "zone-boundary point k = (1, 0, −0.5)", "distance_to_the_next_conduction_band_eV": 0.73, "hole_mass_mₑ": 0.69, "hole_masses_by_direction_mₑ": {"at 4° from c": 0.31, "along b": 1.3, "at 4° from the normal to the bc plane": 2.5}, "hole_density_of_states_mass_mₑ": 1.7, "effective_density_of_valence_states_at_300_K_per_cm3": 5.5e+19, "valence_top_at": "near k = (1, 0.1, 0)", "distance_to_the_next_valence_band_eV": 0.23}, "structure": {"cell": {"a": 15.885, "b": 4.15, "c": 7.72, "beta": 109.42}, "sites": [["Ba", "4i", 0.1259, 0, 0.5521], ["Ca", "2a", 0, 0, 0], ["Ga", "4i", 0.3338, 0, 0.023], ["As", "4i", 0.2106, 0, 0.1816], ["As", "4i", 0.4784, 0, 0.255]], "relaxed_in": "r²SCAN+rVV10", "starting_structure": "a calculated one from the Alexandria database"}, "ground_state": {"method": "r²SCAN+rVV10", "program": "dft", "energy_above_hull_meV_per_atom": 6, "magnetic_order": "none"}, "notes_on_the_results": {"notes": ["The gap of these bands, 0.21 eV, is well under HSE06's with spin–orbit coupling, 0.51, so a light band's mass is probably too light.", "The remaining notes are on the crystal's structure and ground state.", "In r²SCAN+rVV10, a gap as narrow as this crystal's is often half the real one, or less."], "on_the_method": {"known_error": "These bands' gap is far from HSE06's, which our tests don't cover, and a light band's mass can then be off by a factor of two or more."}}, "run_times": {"this_property": ["r²SCAN+rVV10 single point with band energies, 5 runs (9 atoms, 96 k-points): from 8 s (bands at 69 k-points) to 24 s (bands at 320 k-points) on 16 vCPUs (AMD EPYC), summing to 85 s.", "BoltzTraP2, band interpolation and Boltzmann transport (9 atoms, 3 bands, 578 irreducible k-points): 6 s on 4 vCPUs (Intel Xeon).", "Together these used 23 vCPU-minutes."]}}